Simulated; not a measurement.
{"formula": "Mg3CdTe4", "space_group": "P-43m", "property": "pair of antisites", "of": {"defect": "Cd and Mg on each other's sites", "charge": 0}, "method": {"name": "r²SCAN+rVV10 supercell, relaxed in a fixed cell", "program": "dft", "known_error": "It wasn't checked against measurement; in seven tests a larger cell changed it by up to 0.34 eV, and may change it by more where the two atoms aren't neighbours or leave their sites."}, "notes": ["Two nearby atoms of unlike elements, from among Cd, Mg and Te, were exchanged in a supercell of 64 atoms that repeats every 12.9 Å, and all atoms were relaxed in the fixed cell.", "Only the neutral defect was calculated, though in a crystal with a gap a charged one may cost less.", "The values leave out spin–orbit coupling.", "The remaining notes are on the crystal's structure and ground state.", "The gap in r²SCAN+rVV10 is typically 20 to 30% too narrow, by our tests.", "With spin–orbit coupling a gap in r²SCAN+rVV10 is usually too narrow, so it needn't be nearer the real one than the gap without."], "values": {"energy_to_exchange_two_nearby_atoms_eV": 0.0}, "structure": {"cell": {"a": 6.458}, "sites": [["Mg", "3c", 0, 0.5, 0.5], ["Cd", "1a", 0, 0, 0], ["Te", "4e", 0.253, 0.253, 0.253]], "relaxed_in": "r²SCAN+rVV10", "starting_structure": "an ordered model of a disordered alloy, made by putting other elements into a structure from the Materials Project or the Crystallography Open Database and relaxing it with the learned potential PET-OMat"}, "ground_state": {"method": "r²SCAN+rVV10", "program": "dft", "energy_above_hull_meV_per_atom": 2, "magnetic_order": "none"}, "notes_on_the_results": {"notes": ["The cheapest pair is Cd–Mg (4.57 Å), whose exchange takes 0.00 eV.", "The mean distance to the atoms that were nearest to each site goes from 2.83 to 2.79 Å with Mg on Cd's site (4 Te) and from 2.79 to 2.83 Å with Cd on Mg's site (4 Te).", "The crystal's gap in r²SCAN+rVV10 is 2.41 eV, and the swap leaves no level deep in it, and no free electrons or holes.", "A learned potential (PET-OMat) gave DFT its first guess, and found no other low minimum by pushing the atoms around this pair, leaving aside any in which it goes back. Further pairs were relaxed only with that potential, which puts Cd–Te (2.83 Å) and Mg–Te (2.79 Å) higher, though it can misrank them."]}, "run_times": {"this_property": ["The learned potential PET-OMat, relaxations of a supercell with an antisite pair (64 atoms, 3 defect positions): 31 s on 16 vCPUs (Intel Xeon).", "r²SCAN+rVV10 relaxation in a fixed cell, 2 runs (64 atoms, 4 k-points, 4 steps): 27 to 29 s each on 16 vCPUs (AMD EPYC).", "r²SCAN+rVV10 single point, 3 runs (64 atoms): from 31 s (4 k-points, spin-polarised) to 89 s (3×3×3 k-mesh) on 16 vCPUs (AMD EPYC), summing to 2.5 min.", "r²SCAN+rVV10 single point, 2 runs (8 atoms): 7 s (32 k-points) and 11 s (6×6×6 k-mesh) on 4 vCPUs (AMD EPYC).", "Together these used 65 vCPU-minutes.", "Its runs, timed or not, include those on the perfect crystal."]}}